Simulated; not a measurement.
{"compound": "Os3(CO)9Se2", "formula": "C9O9Os3Se2", "g_per_mol": 980.7, "ligands_with_charges_guessed_from_their_bond_lengths": {"CO": "[C-]#[O+], bound by 1 C", "Se": "[Se-2], bound by 1 Se to 3 metal atoms"}, "crystal": "The start is a measured structure (Johnson et al., 1981, Acta Crystallographica B (24,1968-38,1982) 37 1731; COD 2107363). As it's used here, it's in P-1 and is made of molecules, with 2 C9O9Os3Se2 in a primitive cell.", "method": "Plane-wave PAW DFT in VASP 6.6.1, at 520 eV, without spin–orbit coupling. rev-vdW-DF2 relaxed the crystal, with its cell and in its starting symmetry unless a mode at Γ proved clearly unstable, and the free molecule. r²SCAN-D4, r²SCAN+rVV10 and, in all but the dearest crystals, PBE0-D4 are single points on those structures. The compound is taken to stay this crystal and to evaporate whole: melting, other crystal forms, the loss of a ligand and decomposition weren't calculated, so a value doesn't show that it can be sublimed. Each molecule is in a cube that keeps it over 9 Å from its images, with a dipole correction. The crystal's k-mesh is 3×2×2 for its energies, in a primitive cell of 6.7×9.6×13.5 Å. PBE0's exact exchange is cut off at 7 Å in both phases. No larger or smaller molecule was tried in the vapour. Every method shares rev-vdW-DF2's harmonic vibrations. The crystal has no thermal expansion or disorder, which overstates the entropy of sublimation and the pressure. The gas is ideal, with one conformer and any mirror image. Above its melting point the real pressure is the liquid's, which is lower. The vibrations come from finite differences, of 0.007 Å in the gas and 0.007 Å in the crystal, in a cell of 138 atoms at one k-point, with Phonopy and no dipole–dipole correction. Imaginary modes count as real, and none as under 8 cm⁻¹.", "known_errors": ["In a check against measurements, rev-vdW-DF2 met our marks for enthalpies and temperatures, but missed our mark for changes between like compounds. They're mostly halides, carbonyls, cyclopentadienyls and β-diketonates, with no amide or alkoxide. Some vibrations, single points and gases' shapes were redone after its first scores.", "On 69 measured crystals the enthalpy's mean error was 13% in rev-vdW-DF2, 13% in r²SCAN-D4, 19% in r²SCAN+rVV10 and 11% in PBE0-D4, with biases of +8%, +3%, +17% and +3%. Part of that is the measurements', as two of one compound differ by 13% on average, in the 39 that have several. In rev-vdW-DF2 the change between 92 like pairs was off by 14 kJ/mol (81% of its mean size), with the right sign in 40 of the 53 changes of 10 kJ/mol or more.", "On 29, the kelvins at which a measured pressure is reached were off by 8%, 12%, 8% and 12%, in that order of methods, and the pressures by a mean 1.0, 1.6, 1.0 and 1.7 powers of ten. For the 16 metal-organics, hypothetical packings included, log10 of the calculated pressure over the measured one averaged +1.2, +1.9, +0.1 and +2.4, and 9 M(acac)3's entropies of sublimation were 12 to 20% too high, which r²SCAN+rVV10's high enthalpies offset.", "Hypothetical packings were off by 24% in 25 enthalpies and 15% in 6 temperatures, in rev-vdW-DF2. The worst temperature, ZrBr4's, was off by -44%.", "A second DFT program, our DFT code, repeated 44 early crystals' static energies on the same structures. It differed by a mean 1.5% in r²SCAN+rVV10, but was always lower in rev-vdW-DF2: by 4 to 7% for compounds with carbon, and by up to 18% for halides.", "In small crystals, 680 eV (six tested) or finer grids (five) moved the static energies by 0.6% at most. Another 3 Å on the least vacuum and the mesh's least repeat (eleven) moved them by up to 0.3%, or 2% in SbI3. A larger cell for the vibrations moved six crystals' entropies by up to 1.6%, and their lowest optical modes by up to 7%, but in 39 whose first cell had forces of over 0.04 eV/Å it moved the entropy by up to 6%, and in 17 of those a low mode by 10 to 58%. ", "For a random 30 early molecules of over 35 atoms, a longer search of the gas's shapes, from another seed, gained at most 0.6 kJ/mol (0.3% of the static energy). "], "spin": {"net_unpaired_electrons": "0", "about": "No other spin of the crystal's own molecule was calculated."}, "sublimation": [{"change": "Os3(CO)9Se2, crystal → Os3(CO)9Se2, gas", "static_energy_kJ_per_mol": {"rev-vdW-DF2": 118.7, "r²SCAN-D4": 122.5, "r²SCAN+rVV10": 134.5, "PBE0-D4": 135.9, "range": "17.2 kJ/mol, 13% of their mean size"}, "enthalpy_at_298_K_kJ_per_mol": {"rev-vdW-DF2": 114.3, "r²SCAN-D4": 118.2, "r²SCAN+rVV10": 130.1, "PBE0-D4": 131.6, "range": "17.3 kJ/mol, 14% of their mean size"}, "entropy_at_298_K_and_1_bar_J_per_mol_K": 258, "zero_point_change_kJ_per_mol": -3.2}], "vapour_pressure_over_the_crystal": {"°C": [25, 50, 100, 150], "log10_Pa": {"rev-vdW-DF2": [0.0], "r²SCAN-D4": [-2.3, -0.7, 1.9, 3.8], "r²SCAN+rVV10": [-2.6, 0.2, 2.3], "PBE0-D4": [-4.6, -2.8, 0.0, 2.2]}, "K_at_which_it_is_133_Pa_(1_Torr)": {"rev-vdW-DF2": 366, "r²SCAN-D4": 379, "r²SCAN+rVV10": 417, "PBE0-D4": 422, "range": "56 K, 14% of their mean size"}}, "parts_of_the_first_static_energy_kJ_per_mol": {"parting_the_rigid_molecules_in_rev-vdW-DF2": 123.0, "their_relaxing_in_the_gas_in_rev-vdW-DF2": -4.3, "the_D4_term_of_r²SCAN-D4": 85.8, "the_D4_term_of_PBE0-D4": 158.1}, "in_rev-vdW-DF2": {"mean_bonds_Å": {"measured": {"Os–C": 1.91, "Os–Se": 2.507, "Os to Os (bridged, and perhaps no bond)": 2.864}, "relaxed_crystal": {"Os–C": 1.91, "Os–Se": 2.551, "Os to Os (bridged, and perhaps no bond)": 2.882}, "gas": {"Os–C": 1.911, "Os–Se": 2.556, "Os to Os (bridged, and perhaps no bond)": 2.862}}, "crystal": {"density_g_per_cm3": 4.074, "short_contacts_between_molecules_Å": {"O···C": 3.09, "Se···O": 3.3, "O···O": 3.03, "Os···O": 3.93}, "lowest_optical_modes_at_Γ_cm-1": "20 26 32 37 38 40 42 43 49 54 58 59", "space_group": "P-1", "hall_symbol": "-P 1", "cell_Å_and_degrees": [6.727, 9.501, 13.455, 82.08, 84.164, 70.076], "fractional_sites": "Os 0.2882 0.6079 0.2461; Os 0.3258 0.2331 0.1552; Os 0.4148 0.3028 0.3437; Se 0.5623 0.3862 0.1709; Se 0.0665 0.4360 0.2537; O 0.9552 0.8130 0.3859; O 0.1613 0.7923 0.0443; O 0.6152 0.7559 0.2786; O 0.1904 0.3705 0.9441; O 0.0248 0.0469 0.1980; O 0.6966 0.9601 0.0899; O 0.8717 0.1806 0.4096; O 0.2411 0.4689 0.5308; O 0.3411 0.0023 0.4173; C 0.0804 0.7362 0.3333; C 0.2031 0.7268 0.1233; C 0.4952 0.6968 0.2672; C 0.2397 0.3145 0.0244; C 0.1404 0.1156 0.1819; C 0.5600 0.0638 0.1156; C 0.6988 0.2261 0.3848; C 0.3078 0.4074 0.4594; C 0.3674 0.1157 0.3873"}, "gas": {"Os3(CO)9Se2": {"search": "The learned potential OrbMol-v2 relaxed 40 shaken starts, with any groups turned, and no other isomer tried. DFT relaxed the shape that it has in the crystal's start, and the potential's lowest. They ended within 0.3 kJ/mol.", "ligand_atoms_at_bonding_distance": "Os has 3 C and 2 Se (×3)", "dipole_D": 0.82, "symmetry_within_0.3_Å": {"symmetry_number": 1}, "lowest_modes_cm-1": "16 36 38 45 60 60 69 75 76 77 80 81", "structure_Å": "Os -0.226 0.417 -1.983; Os 0.508 0.834 1.789; Os -0.344 -1.404 0.222; Se -1.443 0.918 0.179; Se 1.703 0.089 -0.341; O 1.375 -0.983 -4.210; O 0.322 3.270 -2.930; O -2.905 0.022 -3.447; O 1.250 3.798 1.841; O 2.876 -0.128 3.507; O -1.419 0.868 4.190; O -3.120 -2.530 0.887; O 0.213 -3.447 -2.006; O 1.082 -2.952 2.463; C 0.766 -0.453 -3.378; C 0.118 2.177 -2.593; C -1.892 0.181 -2.905; C 0.981 2.668 1.843; C 1.981 0.239 2.867; C -0.687 0.867 3.291; C -2.067 -2.109 0.636; C -0.018 -2.655 -1.188; C 0.532 -2.342 1.641"}}}, "run_times": ["r²SCAN single point on a molecule, to choose its spin, in VASP (23 atoms): 96 s on 16 vCPUs (AMD EPYC).", "rev-vdW-DF2 relaxation of a crystal and its cell in VASP (46 atoms): 3,268 s on 16 vCPUs (Intel Xeon).", "rev-vdW-DF2 force constants of a crystal by finite differences in VASP, 4 runs (138 atoms): 8,787 to 10,677 s each on 16 vCPUs (AMD EPYC, Intel Xeon).", "phonons and free energies from the force constants, in Phonopy (46 atoms): 3 s on 4 vCPUs (AMD EPYC).", "single points on a crystal, up to r²SCAN+rVV10, in VASP (46 atoms): 641 s on 16 vCPUs (AMD EPYC).", "single points on a crystal, up to PBE0, in VASP (46 atoms): 3,597 s on 32 vCPUs (AMD EPYC).", "rev-vdW-DF2 single point on a molecule in its crystal's shape, in VASP (23 atoms): 195 s on 16 vCPUs (AMD EPYC).", "a search of a molecule's shapes, with the learned potential OrbMol-v2 (23 atoms): 86 s on 8 vCPUs (AMD EPYC).", "rev-vdW-DF2 relaxation of a molecule in VASP, 2 runs (23 atoms): 1,643 to 3,581 s each on 16 vCPUs (AMD EPYC).", "rev-vdW-DF2 force constants of a molecule by finite differences in VASP, 2 runs (23 atoms): 2,315 to 3,061 s each on 16 vCPUs (AMD EPYC, Intel Xeon).", "single points on a molecule, up to r²SCAN+rVV10, in VASP (23 atoms): 317 s on 16 vCPUs (Intel Xeon).", "single points on a molecule, up to PBE0, in VASP (23 atoms): 265 s on 16 vCPUs (Intel Xeon)."]}